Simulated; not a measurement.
{"formula": "AgUBr6", "space_group": "P-31m", "property": "effective masses", "method": {"name": "r²SCAN+rVV10 without spin–orbit coupling or phonons, as the bare bands' conductivity masses, averaged over each edge's carriers at 300 K", "program": "The DFT code and BoltzTraP2 26.3.1"}, "notes": ["A carrier's mass is the harmonic mean over directions.", "The distance to the next band is the least at one k-point, among the states within 0.1 eV of the edge.", "A density-of-states mass is that of one band with both spins which would hold as many carriers.", "The moments are held in their order, which a real crystal may have lost at 300 K. Another order, even of nearly the same energy, can halve or double a heavy mass.", "In reality an actinide's 5f bands are much changed by spin–orbit coupling and by correlation, which are left out, so the figures for any edge that is made of them are only a rough guide.", "The remaining notes are on the crystal's structure and ground state.", "A partly filled 5f shell has several states in r²SCAN, and a calculation can end in one that is up to 0.1 eV per atom above the lowest, with another gap and another ranking of the magnetic orders.", "The ground state's moments on uranium are the spins alone, without the orbital moments that spin–orbit coupling brings. The real moments on uranium, and their order, may be quite different, or they may vanish.", "r²SCAN puts the filled 5f levels of uranium too high and the empty ones too low, so the real gap may be much wider than r²SCAN's, as it was by 1.5 to 2 eV in our tests of three dioxides.", "With spin–orbit coupling a gap in r²SCAN+rVV10 is usually too narrow, so it needn't be nearer the real one than the gap without.", "r²SCAN+rVV10 can choose the wrong magnetic order, or give one to a crystal that really has none."], "caution": "Some of these results are doubtful; see the notes after them.", "structure": {"cell": {"a": 6.693, "c": 6.749}, "sites": [["Ag", "1a", 0, 0, 0], ["U", "1b", 0, 0, 0.5], ["Br", "6k", 0.3275, 0, 0.2666]], "relaxed_in": "r²SCAN+rVV10", "starting_structure": "a guess, made by putting other elements into another crystal's structure, and relaxing or resizing it with learned potentials"}, "values": {"electron_mass_mₑ": 6.3, "electron_masses_by_direction_mₑ": {"in the ab plane": 8.6, "along c": 4.1}, "electron_density_of_states_mass_mₑ": 8.2, "effective_density_of_conduction_states_at_300_K_per_cm3": 5.9e+20, "conduction_bottom_at": "M", "distance_to_the_next_conduction_band_of_its_spin_eV": 0.0, "distance_to_the_conduction_bottom_of_the_other_spin_eV": 0.39, "hole_mass_mₑ": 2.0, "hole_masses_by_direction_mₑ": {"in the ab plane": 3.6, "along c": 1.1}, "hole_density_of_states_mass_mₑ": 4.5, "effective_density_of_valence_states_at_300_K_per_cm3": 2.4e+20, "valence_top_at": "M", "distance_to_the_next_valence_band_of_its_spin_eV": 0.0, "distance_to_the_valence_top_of_the_other_spin_eV": 0.03}, "ground_state": {"method": "r²SCAN+rVV10", "program": "dft", "energy_above_hull_meV_per_atom": 5, "magnetic_order": "ferromagnetic", "kind_of_order_is_decided_in_this_method": false}, "notes_on_the_results": {"notes": ["The gap of these bands, 1.29 eV, is well under HSE06's, 2.24, so their edges may be other states than the real ones, or have other shapes.", "The remaining notes are on the crystal's structure and ground state.", "The crystal's relaxation began in space group C2 with 8 atoms in the primitive cell, and ended within 0.03 Å of the higher symmetry of space group P-31m.", "The crystal lies 5 meV per atom above another structure of this formula, one from Alexandria in space group C2/m.", "The magnetic order is undecided, since the lowest states are too close to rank with confidence."], "on_the_method": {"known_error": "We have no test on magnets or on bands as narrow as its electrons', whose masses depend strongly on the functional, and whose real carriers often hop as small polarons."}}, "run_times": {"this_property": ["r²SCAN+rVV10 single point with band energies, 5 runs (8 atoms, 180 k-points, spin-polarised): from 24 s (bands at 63 k-points) to 39 s (bands at 291 k-points) on 16 vCPUs (Intel Xeon), summing to 2.6 min.", "BoltzTraP2, band interpolation and Boltzmann transport (8 atoms, 14 bands, 583 irreducible k-points): 9 s on 4 vCPUs (AMD EPYC).", "Together these used 42 vCPU-minutes."]}}